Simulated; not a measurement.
{"formula": "MnSnO3", "space_group": "R3c", "property": "magnetocrystalline anisotropy and orbital moments", "method": {"name": "r²SCAN with spin–orbit coupling, in the projected form, by second variation, without the spins' canting", "program": "dft", "known_error": "On insulators with first-row d³ or high-spin d⁵ ions in our tests, it missed the measured anisotropy by up to 0.35 meV per magnetic atom. On eight of those in the DFT code, second variation missed by up to 0.13 meV, which was half of that crystal's measured value, and gave the wrong sign for one with a tiny anisotropy. r²SCAN has no unique form for spins that can tilt. On 60 random magnets with small cells, in the DFT code but with older PAW data and coarser k-meshes, the spin–orbit part in its multicollinear form, which we trust less, differed from the projected form's by a median of 21%, and had the other sign for 6."}, "notes": ["In the calculated order, spins are opposed in all of the Mn–Mn pairs at 3.90 Å and in none at 5.39 Å. The real crystal's pattern can be another.", "Spin–orbit coupling is added to the collinear state by second variation. In r²SCAN the spin moments within atomic spheres are Mn ±4.14 μB. This calculation leaves out the U, so its moments and gap differ from the ground state's. Without spin–orbit coupling, and on a rough k-mesh, the gap is about 0.7 eV.", "The anisotropy is for 0 K, and includes the dipolar energy.", "The remaining notes are on the crystal's structure and ground state.", "In our tests on oxides of divalent Mn or Ni, the gap in r²SCAN with a U was mostly too narrow, by up to 1.8 eV.", "r²SCAN+U can choose the wrong magnetic order, or give one to a crystal that really has none."], "caution": "Some of these results are doubtful; see the notes after them.", "structure": {"cell": {"a": 5.393, "c": 14.071}, "sites": [["Mn", "6a", 0, 0, 0], ["Sn", "6a", 0, 0, 0.2186], ["O", "18b", 0.0497, 0.3544, 0.2885]], "relaxed_in": "r²SCAN+U (U = 1.7 eV on Mn)", "starting_structure": "a calculated one from the Materials Cloud three-dimensional crystals database, as copied in the data set Massive Atomic Diversity"}, "values": {"anisotropy_constant_MJ_per_m3": -0.048, "anisotropy_energy_meV_per_magnetic_atom": -0.018, "easy_plane_at_right_angles_to": "c", "direction_is_clear_of_the_known_error": false}, "ground_state": {"method": "r²SCAN+U", "program": "dft", "energy_above_hull_meV_per_atom": 14, "magnetic_order": "antiferromagnetic"}, "notes_on_the_results": {"notes": ["The spins come out lying in the plane at right angles to c. Along c they cost 0.0179 meV per magnetic atom more, so K = −0.048 MJ/m³, to within about 0.004 from the k-points and their smearing. K is less than semilocal functionals usually miss by in an insulator, so which direction is easier isn't settled.", "In meV per magnetic atom, the energy along a less that along c is made of −0.0052 from spin–orbit coupling in second variation and −0.0127 from the dipolar fields between the atoms (without a sample's shape). Half the change in each element's spin–orbit energy is Mn +0.0006, Sn −0.0091, O +0.0026. That splits what two elements cause together equally between them, and would add up to the first part if second order were exact.", "Orbital moments projected on orthogonalised (Löwdin) atomic orbitals are all under 0.002 μB.", "The dipolar part is summed over the spin density of the run without spin–orbit coupling. It leaves out each atom's field on itself, taking an atom to be all the points that lie nearest to it. With touching spheres as the atoms, it would be −0.0012 meV per magnetic atom, in place of −0.0127.", "In its projected form, r²SCAN sees the spin density only along the direction that is being tested, so a tilt of the spins away from that direction has no exchange field. Symmetry lets the spins cant when they lie along some of these directions. The projected form leaves out the energy of that canting, which can exceed the whole anisotropy, and reverse its sign. Second variation in the multicollinear form, which includes canting but can also give an ion a false anisotropy, above all one of spin ½, would make the whole energy along a less that along c −0.0273 meV per magnetic atom, in place of −0.0179.", "The finest k-mesh has 1,000 points, with a smearing of 0.05 eV. The directions are compared by their free energies at that smearing. The PAW data and the cutoff, of 594 eV, are the defaults of the DFT code.", "The remaining notes are on the crystal's structure and ground state.", "Another structure of this formula, a measured one (COD 1004021) in space group R-3, lies 12 meV per atom below the crystal."]}, "run_times": {"this_property": ["r²SCAN single point, 2 runs (10 atoms, spin-polarised): 23 s (5×5×5 k-mesh) and 26 s (108 k-points) on 4 vCPUs (Intel Xeon).", "NumPy and SciPy, dipolar sum over the spin density: 8 s on 4 vCPUs (Intel Xeon).", "r²SCAN single point with force-theorem magnetic anisotropy, continued from the converged state, 2 runs (10 atoms, 5×5×5 k-mesh, 10×10×10 k-mesh for the non-self-consistent bands, spin-polarised): 4.8 min each on 4 vCPUs (Intel Xeon).", "Together these used 42 vCPU-minutes."]}}